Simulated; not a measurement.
{"formula": "Rb3La2PmSe6", "space_group": "C2/m", "property": "effective masses", "method": {"name": "r²SCAN+rVV10 without spin–orbit coupling or phonons, as the bare bands' conductivity masses, averaged over each edge's carriers at 300 K", "program": "Our DFT code and BoltzTraP2 26.3.1", "known_error": "We have no test with 4f electrons in the core, and in our tests against HSE06 with spin–orbit coupling, r²SCAN's mean masses were 8% off for the electrons of 12 semiconductors and 13% off for the holes of nine, which were mostly too light."}, "notes": ["A carrier's mass is the harmonic mean over directions.", "The distance to the next band is the least at one k-point, among the states within 0.1 eV of the edge.", "Real 4f levels, which are left out, can lie within the gap, and then take the place of a band edge.", "Coordinates of k are in the reciprocal axes of the conventional cell.", "The remaining notes are on the crystal's structure and ground state.", "Pm is calculated as trivalent, with its 4f electrons held in the core, so their moment and levels are left out. Its PAW file is pslibrary's, regenerated with an added f projector that was set by agreement with VASP.", "The gap in r²SCAN+rVV10 is usually too narrow, but the 4f levels that are left out, above all Pr's and Tb's, can really lie inside a wide gap, and make the real one narrower still."], "structure": {"cell": {"a": 7.612, "b": 13.185, "c": 8.289, "beta": 107.83}, "sites": [["Rb", "2a", 0, 0, 0], ["Rb", "4g", 0, 0.3325, 0], ["La", "4h", 0, 0.1665, 0.5], ["Pm", "2d", 0, 0.5, 0.5], ["Se", "4i", 0.2405, 0, 0.7042], ["Se", "8j", 0.2317, 0.3362, 0.7039]], "relaxed_in": "r²SCAN+rVV10", "starting_structure": "a calculated one from the Alexandria database"}, "values": {"electron_mass_mₑ": 0.61, "electron_masses_by_direction_mₑ": {"along b": 0.57, "at 2° from a": 0.58, "at 2° from the normal to the ab plane": 0.69}, "electron_density_of_states_mass_mₑ": 1.4, "effective_density_of_conduction_states_at_300_K_per_cm3": 4.3e+19, "conduction_bottom_at": "zone-boundary point k = (0, 1, 0)", "distance_to_the_next_conduction_band_eV": 0.25, "hole_mass_mₑ": 1.0, "hole_masses_by_direction_mₑ": {"along a": 0.76, "along b": 0.76, "normal to the ab plane": 3.5}, "hole_density_of_states_mass_mₑ": 1.8, "effective_density_of_valence_states_at_300_K_per_cm3": 6.3e+19, "valence_top_at": "Γ", "distance_to_the_next_valence_band_eV": 0.0}, "ground_state": {"method": "r²SCAN+rVV10", "program": "our DFT code", "energy_above_hull_meV_per_atom": 1, "magnetic_order_without_4f_moments": "none"}, "notes_on_the_results": {"notes": ["Two bands meet at the valence top, to within 5 meV."]}, "run_times": {"this_property": ["Our DFT code, r²SCAN+rVV10 single point with band energies, 6 runs (12 atoms, 3×3×3 k-mesh): from 12 s (bands at 55 k-points) to 50 s (bands at 320 k-points) on 16 vCPUs, summing to 2.8 min.", "BoltzTraP2, band interpolation and Boltzmann transport (12 atoms, 9 bands, 727 irreducible k-points): 37 s on 4 vCPUs (AMD EPYC).", "Together these used 47 vCPU-minutes."]}}